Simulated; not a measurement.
{"material": "amorphous HfO₂", "defect": "Sr in place of Hf", "method": "These results are calculated by density functional theory, in the hybrid HSE06 unless a key names another functional. The film is modelled by 6 periodic cells, with no surface, which were chosen from 12 for a low energy and a wide gap. First the learned potential PET-MAD-S 1.6 quenched them from the melt at about 70 K/ps, with springs to keep hot anions from pairing. r²SCAN then aged each by keeping whichever of over 100 local disturbances lowered it, and r²SCAN+rVV10 relaxed it to zero stress. Plain r²SCAN then relaxed its atoms once more. Each site is a random Hf atom of a cell. The film only relaxes about the defect, and isn't melted or annealed with it, so an impurity that was there during growth may be bonded otherwise. Our plane-wave PAW DFT code relaxed each charge at fixed volume and spin, first in r²SCAN (500 eV) from distorted starts and from the neighbouring charges' structures, and then in HSE06 (450 eV) from the best of those, at Γ. Spin–orbit coupling and zero-point motion are left out. Charged cells have Kumagai and Oba's correction, and vertical levels that of Gake et al., both in our own code, with the film's dielectric constants from perturbation theory in r²SCAN, at Γ in one to three of its cells.", "known_error": "In our tests, mostly on vacancies, H and main-group guests in oxides and nitrides, a site's thermodynamic level in HSE06 moved by 0.05 eV in VASP at the same structures (root mean square), by 0.2 in a cell four times as large, and by 0.2 with 60% more starts, which moved a mean of six sites by 0.1. Most hardly moved, and a few by 1 eV or more. Those starts moved HSE06's vertical levels by 0.4 eV, and formation energies in both HSE06 and r²SCAN by 0.2, apart from two sites in Si₃N₄. Where we compared them, HSE06's gaps of such cells lay from about 1.5 eV under measured ones (SiO₂ and AlN) to about 1 over (Nb₂O₅), so whether a level near an edge is in a real film's gap isn't settled.", "check_against_measurements": "In HSE06, eleven vertical levels in amorphous oxides were 0.9 eV from measured absorption, photoemission and detrapping energies (root mean square), which misses our bar of 0.6, though an absorption also has the attraction that these leave out. The error in a change was 1.2 eV, against 2.1 for predicting none. HSE06's thermodynamic levels in two silicate glasses failed against redox potentials in melts: under 80% of pairs were in order, and changes were worse than predicting none. A melt compensates each charge and these cells don't, and the errors follow the defect's charge, by about 1 eV for each unit.", "warnings": [], "definitions": "A level is the Fermi level at which two relaxed charges are equal in energy, whatever barrier lies between them. A vertical level keeps the atoms of its first charge, and has no attraction between electron and hole. Each method's edges are its own highest filled and lowest empty levels of the same cell with nothing added. They can be tail states, and they and the film's own traps can lie on the miscoordinated atoms that a fast quench leaves. U is the level at which a charge gains an electron less that at which it loses one. It is given only at sites where every carrier is on or beside the defect, and the spin on the Sr changes in both steps with no bond between anions made or broken, so its mean needn't be the difference of the mean levels. A carrier counts as spread if under about half of it lies in a sphere of 15 atoms' volume. So small a cell can't hold a shallow, hydrogen-like state. A state with no unpaired electron is spin-restricted. Each method has its own state of each charge, which is the lowest that it found, except that one with a spread carrier has to be 0.7 eV lower to count, and one with a carrier trapped elsewhere 0.5 eV. Charges that weren't tried can be lower, as the film itself can trap further carriers. A bond is any contact within 0.45 Å of the covalent radii's sum that no third atom bridges at over 80°. Formation energies have the Fermi level at the method's own valence edge, and exchange atoms with fcc Sr and hcp Hf. They leave out what the glass itself gained, where undoing the defect shows a gain. If the Sr held all the change, its formal valence would be the charge plus 4. An atom's spin or share is that in its Voronoi cell.", "charges_tried": ["0", "−1", "−2"], "site": "5 of 6", "place_angstrom": [6.66, 0.23, 1.15], "bonds_of_the_Hf_that_was_there_in_r2scan": "O at 2.00, O at 2.01, O at 2.06, O at 2.10, O at 2.15, O at 2.24, O at 2.26 Å", "the_host_cells_atoms_by_number_of_bonds_in_r2scan": {"Hf": {"5": 1, "6": 17, "7": 16, "8": 1, "9": 1}, "O": {"2": 2, "3": 48, "4": 22}}, "structure_before_relaxing_made_from_the_r2scan_host": {"lattice_angstrom": [[11.121, 0.202, -0.323], [0.203, 11.042, -0.149], [-0.323, -0.149, 10.817]], "positions_angstrom": {"Hf1": [4.98, 5.27, 3.17], "Hf2": [10.66, 5.91, 9.07], "Hf3": [10.78, 9.32, 4.62], "Hf4": [8.72, 0.39, 9.89], "Hf5": [2.32, 7.56, 9.04], "Hf6": [1.1, 0.61, 3.82], "Hf7": [5.89, 2.84, 9.09], "Hf8": [9.4, 3.11, 7.99], "Hf9": [2.0, 3.44, 8.98], "Hf10": [10.93, 4.09, 4.29], "Hf11": [3.6, 10.79, 1.56], "Hf12": [7.27, 9.58, 3.83], "Hf13": [7.41, 6.51, 8.43], "Hf14": [3.95, 2.83, 0.96], "Hf15": [3.06, 3.45, 5.33], "Hf16": [5.07, 8.08, 0.46], "Hf17": [4.77, 7.04, 6.09], "Hf18": [9.9, 5.91, 1.85], "Hf19": [1.32, 6.04, 6.31], "Hf20": [1.15, 1.34, 0.29], "Hf21": [9.69, 2.65, 1.61], "Hf22": [2.74, 8.35, 3.7], "Hf23": [10.43, 8.99, 8.41], "Hf24": [2.11, 5.66, 0.87], "Hf25": [8.87, 1.4, 5.24], "Hf26": [3.83, 10.67, 5.91], "Hf27": [0.79, 0.04, 7.75], "Hf28": [7.2, 9.42, 6.94], "Hf29": [5.41, 1.33, 4.02], "Hf30": [8.52, 8.48, 0.38], "Hf31": [6.93, 5.32, 0.62], "Hf32": [4.43, 10.72, 9.2], "Hf33": [6.43, 3.91, 5.71], "Hf34": [0.59, 8.79, 1.26], "Hf35": [8.18, 6.65, 5.09], "O36": [8.67, 4.35, 1.07], "O37": [10.14, 7.97, 1.64], "O38": [5.57, 1.1, 10.1], "O39": [9.6, 5.77, 3.84], "O40": [1.12, 7.64, 5.08], "O41": [0.56, 7.69, 10.29], "O42": [5.56, 6.47, 1.66], "O43": [5.19, 10.17, 0.38], "O44": [9.01, 8.42, 4.2], "O45": [1.25, 2.38, 4.8], "O46": [3.94, 3.25, 9.78], "O47": [5.96, 7.8, 7.59], "O48": [0.91, 9.47, 3.23], "O49": [6.46, 4.76, 9.46], "O50": [1.7, 5.43, 9.55], "O51": [2.92, 0.15, 7.9], "O52": [0.31, 6.98, 7.92], "O53": [10.58, -0.02, 9.11], "O54": [3.12, 10.57, 3.61], "O55": [3.07, 6.75, 7.3], "O56": [9.07, 7.45, 9.44], "O57": [3.5, 6.95, 0.02], "O58": [9.49, 2.67, 3.74], "O59": [3.82, 1.52, 5.39], "O60": [0.0, 3.83, 8.78], "O61": [4.81, 3.33, 3.99], "O62": [5.56, 10.47, 4.6], "O63": [1.73, 7.18, 2.15], "O64": [0.06, 5.55, 0.54], "O65": [4.97, 1.23, 2.02], "O66": [7.13, 9.21, 1.81], "O67": [4.55, 5.03, 5.66], "O68": [10.21, 1.58, 6.78], "O69": [8.44, 3.38, 6.28], "O70": [6.57, 8.01, 5.03], "O71": [6.51, 7.24, 10.26], "O72": [10.36, 2.31, -0.39], "O73": [5.53, 10.49, 7.42], "O74": [10.8, 5.14, 6.0], "O75": [7.87, 2.03, 8.84], "O76": [2.0, 3.34, 0.27], "O77": [7.16, 0.42, 3.14], "O78": [8.53, 7.67, 6.91], "O79": [7.39, 10.06, 10.35], "O80": [1.75, 4.89, 4.66], "O81": [3.7, 8.69, 5.56], "O82": [8.36, -1.0, 8.35], "O83": [6.99, 5.67, 6.59], "O84": [2.42, 1.56, 2.18], "O85": [3.38, 4.58, 2.01], "O86": [4.05, 6.82, 4.01], "O87": [1.18, 1.61, 9.02], "O88": [6.84, 5.29, 4.09], "O89": [5.77, 3.83, 1.31], "O90": [3.92, 8.78, 2.04], "O91": [2.39, 3.99, 7.09], "O92": [8.87, 5.04, 8.53], "O93": [8.27, 1.39, 0.86], "O94": [10.12, 9.84, -0.04], "O95": [8.08, 10.58, 5.48], "O96": [11.11, 1.24, 1.8], "O97": [1.44, 9.28, 8.47], "O98": [1.82, 10.35, 0.72], "O99": [5.49, 3.0, 7.24], "O100": [10.67, 9.74, 6.53], "O101": [1.69, 10.79, 5.66], "O102": [6.91, 2.06, 5.01], "O103": [10.45, 11.26, 4.11], "O104": [3.31, 0.96, -0.1], "O105": [8.13, 6.72, 1.45], "O106": [3.96, 8.71, 9.39], "O107": [11.02, 4.19, 2.27], "Sr108": [6.66, 0.23, 1.15]}}, "gap_in_hse06_ev": 5.72, "gap_in_r2scan_ev": 4.56, "levels": [{"charges": "0/−1", "above_valence_edge_in_hse06_ev": 2.21, "below_conduction_edge_in_hse06_ev": 3.51, "above_valence_edge_in_r2scan_ev": 1.04, "notes_on_hse06": ["Here a carrier lies mainly on the film's atoms beyond the defect's first neighbours at charge 0, in a trap that the film has anyway or that the defect made."]}, {"charges": "−1/−2", "above_valence_edge_in_hse06_ev": 1.41, "below_conduction_edge_in_hse06_ev": 4.3, "above_valence_edge_in_r2scan_ev": 0.69, "notes_on_hse06": ["Here the spin changes on the atoms beside the Sr, and hardly on the Sr itself."]}, {"charges": "0/−2", "above_valence_edge_in_hse06_ev": 1.81, "below_conduction_edge_in_hse06_ev": 3.91, "above_valence_edge_in_r2scan_ev": 0.87, "notes_on_hse06": ["Here a carrier lies mainly on the film's atoms beyond the defect's first neighbours at charge 0, in a trap that the film has anyway or that the defect made."]}], "vertical_levels": [{"from_charge": "−1", "to_charge": "−2", "above_valence_edge_in_hse06_ev": 3.64, "below_conduction_edge_in_hse06_ev": 2.08}], "states_in_hse06": [{"charge": "0", "unpaired_electrons": 0, "carriers": "some trapped elsewhere in the film", "lowest_of_the_charges_tried_at_fermi_levels": "below 1.81 eV", "formation_energy_in_r2scan_ev": 6.28, "bonds_of_the_added_Sr": "O at 2.27, O at 2.38, O at 2.42, O at 2.49, O at 2.50, O at 2.56, O at 2.63 Å", "new_bonds_between_anions": ["O79–O82 at 1.46 Å"], "trapped_pairs": [{"what": "two holes, in a new bond", "mainly_on": [{"atom": "O79", "from_the_added_atom_angstrom": 3.2, "bonds": "O at 1.46, Hf at 2.15, Hf at 2.61 Å"}, {"atom": "O82", "from_the_added_atom_angstrom": 3.8, "bonds": "O at 1.46, Hf at 2.17, Hf at 2.31, Hf at 2.34 Å"}]}], "other_minima": [{"uncorrected_energy_over_this_in_hse06_ev": 0.15, "unpaired_electrons": 0}], "unpaired_electrons_tried_in_either_method": [0, 2], "starts": {"HSE06": 3, "r²SCAN": 38}, "largest_force_ev_per_angstrom": 0.021, "relaxed_positions_of_atoms_that_moved_over_0.15_angstrom": {"Hf4": [9.08, 1.06, 9.34], "Hf7": [6.02, 2.82, 8.99], "Hf8": [9.61, 3.53, 7.44], "Hf10": [10.72, 3.94, 4.27], "Hf11": [3.78, 10.8, 1.59], "Hf17": [4.49, 7.11, 6.09], "Hf18": [10.05, 6.02, 1.9], "Hf19": [1.17, 5.99, 6.34], "Hf20": [1.39, 1.28, 0.26], "Hf21": [9.79, 2.78, 1.29], "Hf22": [2.66, 8.29, 3.51], "Hf25": [8.65, 1.27, 4.73], "Hf26": [3.72, 10.64, 5.75], "Hf28": [7.09, 9.26, 6.9], "Hf33": [6.18, 4.07, 5.77], "Hf34": [0.21, 9.48, 1.09], "O36": [8.84, 4.53, 0.98], "O37": [10.26, 8.04, 1.38], "O38": [5.73, 0.91, 9.46], "O40": [0.94, 7.58, 5.13], "O41": [0.44, 7.94, 10.33], "O43": [5.25, 10.14, 0.24], "O46": [4.1, 3.27, 9.86], "O47": [5.95, 7.36, 7.45], "O48": [0.79, 9.42, 3.13], "O53": [10.7, -0.28, 9.44], "O54": [2.99, 10.52, 3.55], "O55": [2.86, 6.77, 7.29], "O57": [3.44, 7.05, 0.12], "O58": [9.34, 2.46, 3.2], "O61": [4.79, 3.46, 4.09], "O62": [5.44, 10.51, 4.35], "O63": [1.74, 6.94, 2.35], "O67": [4.44, 5.11, 5.83], "O68": [10.18, 1.5, 7.6], "O69": [9.42, 2.95, 5.55], "O72": [10.73, 2.4, -0.49], "O73": [5.3, 10.13, 7.13], "O74": [10.65, 5.01, 6.11], "O75": [7.98, 2.51, 8.3], "O77": [7.31, 0.51, 3.33], "O79": [7.35, 9.38, 9.04], "O80": [1.56, 4.84, 4.72], "O81": [3.44, 8.69, 5.44], "O82": [8.22, -0.92, 8.53], "O83": [7.61, 5.22, 6.59], "O87": [1.41, 1.57, 9.05], "O88": [6.75, 5.45, 4.2], "O89": [5.87, 3.9, 1.42], "O92": [9.0, 5.08, 8.66], "O93": [8.34, 1.99, 0.09], "O94": [9.43, 10.19, 0.22], "O96": [11.08, 0.9, 1.57], "O98": [2.07, 10.29, 0.66], "O99": [5.33, 3.07, 7.25], "O100": [10.56, 9.84, 6.57], "O102": [6.89, 2.3, 5.14], "O104": [3.52, 1.0, -0.07], "O105": [8.21, 6.73, 1.58], "O106": [4.0, 8.6, 9.29], "Sr108": [6.98, 0.38, 0.94]}}, {"charge": "−1", "unpaired_electrons": 1, "carriers": "on or beside the defect", "formation_energy_in_r2scan_ev": 7.32, "correction_included_in_hse06_ev": 0.18, "bonds_of_the_added_Sr": "O at 2.20, O at 2.31, O at 2.40, O at 2.41, O at 2.44, O at 2.54, O at 2.87 Å", "atoms_with_most_spin": [{"atom": "O79", "spin": 0.78, "from_the_added_atom_angstrom": 2.9, "bonds": "Hf at 2.27, Hf at 2.38, Hf at 2.81, Sr at 2.87 Å"}, {"atom": "O82", "spin": 0.19, "from_the_added_atom_angstrom": 4.0, "bonds": "Hf at 2.04, Hf at 2.09, Hf at 2.20 Å"}], "other_minima": [{"uncorrected_energy_over_this_in_hse06_ev": 0.26, "unpaired_electrons": 1, "carriers": "some trapped elsewhere in the film"}, {"uncorrected_energy_over_this_in_hse06_ev": 0.81, "unpaired_electrons": 1}, {"uncorrected_energy_over_this_in_hse06_ev": 2.79, "unpaired_electrons": 1, "carriers": "some trapped elsewhere in the film"}], "unpaired_electrons_tried_in_either_method": [1], "starts": {"HSE06": 5, "r²SCAN": 18}, "largest_force_ev_per_angstrom": 0.042, "relaxed_positions_of_atoms_that_moved_over_0.15_angstrom": {"Hf3": [10.81, 9.22, 4.74], "Hf4": [8.96, 1.16, 9.47], "Hf7": [5.85, 2.93, 8.9], "Hf8": [9.51, 3.69, 7.3], "Hf13": [7.27, 6.6, 8.45], "Hf23": [10.42, 9.16, 8.62], "Hf25": [8.8, 1.16, 5.01], "Hf28": [7.22, 9.49, 7.23], "Hf29": [5.62, 1.36, 4.07], "Hf33": [6.34, 4.06, 5.62], "O38": [5.72, 1.09, 9.64], "O39": [9.74, 5.78, 3.9], "O47": [5.86, 7.93, 7.62], "O51": [2.95, 0.0, 7.88], "O53": [10.75, 0.13, 9.2], "O61": [4.98, 3.35, 4.03], "O62": [5.55, 10.46, 4.42], "O66": [7.33, 9.18, 1.85], "O67": [4.42, 5.09, 5.48], "O68": [9.95, 1.81, 6.57], "O69": [8.39, 4.45, 5.81], "O72": [10.66, 2.51, -0.37], "O73": [5.49, 10.53, 7.22], "O74": [10.91, 4.82, 6.09], "O75": [8.01, 2.58, 8.42], "O77": [7.43, 0.49, 3.41], "O78": [8.38, 7.71, 6.95], "O79": [7.05, 9.44, 9.49], "O82": [8.44, -0.62, 8.5], "O83": [6.55, 5.82, 6.67], "O87": [1.3, 1.63, 8.91], "O88": [6.77, 5.43, 4.03], "O92": [8.85, 5.28, 8.38], "O93": [8.49, 1.65, 0.39], "O95": [8.05, 10.46, 5.61], "O99": [5.28, 3.16, 7.11], "O102": [7.03, 2.18, 5.28], "O103": [10.48, 11.1, 4.07], "Sr108": [6.86, 0.33, 1.05]}}, {"charge": "−2", "unpaired_electrons": 0, "lowest_of_the_charges_tried_at_fermi_levels": "above 1.81 eV", "formation_energy_in_r2scan_ev": 8.01, "correction_included_in_hse06_ev": 0.54, "bonds_of_the_added_Sr": "O at 2.29, O at 2.40, O at 2.42, O at 2.50, O at 2.54, O at 2.54, O at 2.56 Å", "other_minima": [{"uncorrected_energy_over_this_in_hse06_ev": 0.56, "unpaired_electrons": 0}], "unpaired_electrons_tried_in_either_method": [0], "starts": {"HSE06": 2, "r²SCAN": 13}, "largest_force_ev_per_angstrom": 0.033, "relaxed_positions_of_atoms_that_moved_over_0.15_angstrom": {"Hf4": [9.12, 1.07, 9.25], "Hf8": [9.53, 3.61, 7.34], "Hf10": [10.81, 3.97, 4.27], "Hf11": [3.83, 10.8, 1.57], "Hf13": [7.31, 6.61, 8.55], "Hf17": [4.54, 7.03, 5.94], "Hf18": [10.06, 5.99, 1.93], "Hf20": [1.4, 1.19, 0.25], "Hf21": [9.83, 2.78, 1.23], "Hf22": [2.62, 8.31, 3.51], "Hf25": [8.72, 1.33, 4.65], "Hf26": [3.83, 10.65, 5.7], "Hf27": [0.94, 0.02, 7.73], "Hf28": [7.4, 9.45, 6.95], "Hf29": [5.57, 1.47, 4.05], "Hf30": [8.47, 8.33, 0.58], "Hf32": [4.86, 10.26, 8.83], "Hf33": [6.2, 4.17, 5.82], "Hf34": [0.17, 9.5, 1.09], "O36": [8.87, 4.53, 0.96], "O37": [10.26, 8.02, 1.45], "O38": [5.78, 0.85, 9.43], "O40": [0.95, 7.63, 5.09], "O41": [0.4, 7.92, 10.35], "O43": [5.27, 10.07, 0.17], "O45": [1.24, 2.37, 4.61], "O47": [6.03, 6.15, 7.04], "O48": [0.78, 9.42, 3.13], "O51": [3.1, -0.17, 7.84], "O53": [10.73, -0.28, 9.71], "O54": [3.01, 10.49, 3.55], "O55": [2.9, 6.76, 7.25], "O56": [9.04, 7.6, 9.51], "O57": [3.36, 6.98, 0.15], "O58": [9.33, 2.55, 3.16], "O61": [4.93, 3.41, 4.08], "O62": [5.45, 10.52, 4.23], "O63": [1.72, 6.9, 2.38], "O65": [5.0, 1.33, 2.13], "O67": [4.25, 5.07, 5.53], "O68": [10.27, 1.48, 7.65], "O69": [9.8, 2.75, 5.56], "O70": [6.53, 8.17, 5.22], "O71": [6.55, 7.08, 10.46], "O72": [10.8, 2.41, -0.49], "O73": [5.58, 10.37, 6.86], "O74": [10.74, 5.04, 6.11], "O75": [7.98, 2.55, 8.26], "O77": [7.34, 0.54, 3.29], "O79": [6.46, 8.69, 8.54], "O80": [1.58, 4.87, 4.73], "O81": [3.49, 8.7, 5.45], "O82": [8.5, -0.75, 8.42], "O83": [8.09, 4.78, 6.16], "O85": [3.33, 4.49, 2.14], "O87": [1.51, 1.52, 9.02], "O88": [6.61, 5.61, 4.25], "O89": [5.83, 3.87, 1.47], "O91": [2.36, 3.79, 7.08], "O92": [8.87, 5.27, 8.53], "O93": [8.37, 2.0, 0.06], "O94": [9.32, 10.13, 0.36], "O96": [11.06, 0.88, 1.58], "O98": [2.08, 10.24, 0.75], "O99": [5.32, 3.16, 7.27], "O101": [1.7, 10.99, 5.66], "O102": [6.99, 2.36, 5.2], "O104": [3.5, 1.03, 0.05], "O105": [8.18, 6.68, 1.74], "O106": [3.98, 8.41, 9.29], "Sr108": [6.98, 0.39, 0.92]}}]}